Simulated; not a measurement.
{"formula": "Ca2VH6", "space_group": "Fm-3m", "property": "effective masses", "method": {"name": "r²SCAN without spin–orbit coupling or phonons, as the bare bands' conductivity masses, averaged over each edge's carriers at 300 K", "program": "The DFT code and BoltzTraP2 26.3.1", "known_error": "We have no test on magnets or on bands as narrow as its holes', whose masses depend strongly on the functional, and whose real carriers often hop as small polarons."}, "notes": ["The distance to the next band is the least at one k-point, among the states within 0.1 eV of the edge.", "The masses are averaged over magnetic domains.", "The moments are held in their order, which a real crystal may have lost at 300 K. Another order, even of nearly the same energy, can halve or double a heavy mass.", "The magnetic cell is 4 times as large as the crystal's primitive cell. That folds the bands, so the next band can be the same one, brought from another wavevector.", "The remaining notes are on the crystal's structure and ground state.", "r²SCAN can choose the wrong magnetic order, or give one to a crystal that really has none."], "caution": "The crystal's structure or ground state is in some doubt; see the notes after the results.", "values": {"electron_mass_mₑ": 1.4, "electron_density_of_states_mass_mₑ": 2.3, "effective_density_of_conduction_states_at_300_K_per_cm3": 8.5e+19, "distance_to_the_next_conduction_band_of_its_spin_eV": 0.0, "hole_mass_mₑ": 23, "hole_density_of_states_mass_mₑ": 22, "effective_density_of_valence_states_at_300_K_per_cm3": 2.6e+21, "distance_to_the_next_valence_band_of_its_spin_eV": 0.0}, "structure": {"cell": {"a": 7.294}, "sites": [["Ca", "8c", 0.25, 0.25, 0.25], ["V", "4a", 0, 0, 0], ["H", "24e", 0.2455, 0, 0]], "relaxed_in": "r²SCAN", "starting_structure": "a calculated one from the Alexandria database"}, "ground_state": {"method": "r²SCAN", "program": "dft", "energy_above_hull_meV_per_atom": 4, "magnetic_order": "antiferromagnetic"}, "notes_on_the_results": {"notes": ["Two bands of one spin meet at the conduction bottom, to within 5 meV.", "Two bands of one spin meet at the valence top, to within 5 meV.", "The remaining notes are on the crystal's structure and ground state.", "Without a U, the gap in r²SCAN of a compound with moments on an open d shell can be several times too narrow."]}, "run_times": {"this_property": ["r²SCAN single point with band energies, 5 runs (36 atoms, 128 k-points, spin-polarised): from 22 s (bands at 20 k-points) to 64 s (bands at 119 k-points) on 16 vCPUs, summing to 3.4 min.", "BoltzTraP2, band interpolation and Boltzmann transport (36 atoms, 20 bands, 218 irreducible k-points): 9 s on 4 vCPUs (Intel Xeon).", "Together these used 54 vCPU-minutes."]}}